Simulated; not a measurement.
{"formula": "ZrNi5", "space_group": "F-43m", "property": "relaxed structure and ground state", "method": {"name": "r²SCAN0", "program": "dft", "in_general": "The crystal is relaxed with density functional theory in a plane-wave PAW code, using r²SCAN0, a hybrid of r²SCAN with a quarter of exact exchange, with spin. DFT starts from a learned potential's guess (PET-MAD or PET-OMat) where that lies near the starting structure, and from the starting structure too where the guess goes far. A few collinear magnetic orders are tried wherever a moment survives, and the relaxation keeps the starting symmetry unless such an order lowers it. All this is at 0 K, for perfectly ordered crystals, without zero-point energy, spin–orbit coupling, a Hubbard U or long-range dispersion forces. Here r²SCAN relaxes each crystal first and searches its magnetic orders. r²SCAN0 then relaxes it again on a coarser k-mesh, and its energy is corrected to the usual mesh by the change that r²SCAN shows between the two. In HSE06, where we tested it, that leaves an error of about 2 meV per atom in an insulator, and up to 20 in a metal. Where both functionals give a crystal no moments and a gap of over 0.15 eV, and r²SCAN shows that the coarser mesh displaces its structure, that is corrected in the same way.", "caveats": ["Elemental Ni's magnetic order and energy are in doubt, since its d orbitals have several states. In our tests in HSE06, a ferromagnet of lower symmetry lay 0.05 eV per atom below the cubic one that was compared.", "In a magnetic alloy or element, r²SCAN0 has several states of the d orbitals, and one of lower symmetry may lie below this one. In our tests in HSE06 one did in four of eight such metals, by 0.04 to 0.21 eV per atom. Opposed spins can themselves lower the symmetry and reach such a state, so the difference between the two orders may be off by as much."]}, "notes": ["In a magnetic alloy or element, r²SCAN0 has several states of the d orbitals, and one of lower symmetry may lie below this one. In our tests in HSE06 one did in four of eight such metals, by 0.04 to 0.21 eV per atom. Opposed spins can themselves lower the symmetry and reach such a state, so the difference between the two orders may be off by as much.", "r²SCAN0 began from r²SCAN's result, and ran on a coarser k-mesh. Its energy is corrected to the usual mesh by the change that r²SCAN shows between the two, which in a metal leaves it uncertain by 5 to 20 meV per atom.", "Elemental Ni's magnetic order and energy are in doubt, since its d orbitals have several states. In our tests in HSE06, a ferromagnet of lower symmetry lay 0.05 eV per atom below the cubic one that was compared."], "structure": {"cell": {"a": 6.752}, "sites": [["Zr", "4a", 0, 0, 0], ["Ni", "4c", 0.25, 0.25, 0.25], ["Ni", "16e", 0.6236, 0.6236, 0.6236]], "relaxed_in": "r²SCAN0", "starting_structure": "a calculated one from the Materials Project", "before_relaxation": {"space_group": "F-43m", "cell": {"a": 6.648}, "sites": [["Zr", "4a", 0, 0, 0], ["Ni", "4c", 0.25, 0.25, 0.25], ["Ni", "16e", 0.6235, 0.6235, 0.6235]]}}, "values": {"volume_Å3_per_atom": 12.83, "density_g_per_cm3": 8.3, "formation_energy_eV_per_atom": -0.292, "band_gap_eV": 0.0, "magnetic_order": "antiferromagnetic", "net_spin_moment_μB_per_formula_unit": 0.0, "largest_atomic_spin_moment_μB": 1.17}, "notes_on_the_results": {"notes": ["Relaxed ZrNi₅: space group F-43m, 6 atoms in the primitive cell, 12.83 Å³ per atom, 8.30 g/cm³", "Neighbours: Zr has 16 Ni (12 at 2.80 and 4 at 2.92 Å). Ni1 has 12 Ni at 2.80 Å and 4 Zr at 2.92 Å. Ni2 has 9 Ni (3 at 2.36, 3 at 2.41 and 3 at 2.80 Å) and 3 Zr at 2.80 Å [icosahedron].", "Formation energy: −0.292 eV per atom, from ω-Zr (space group P6/mmm; r²SCAN0 puts this form 18 meV per atom lower than hcp Zr) and fcc Ni (space group Fm-3m, antiferromagnetic in the lowest state that our search found in r²SCAN0, unlike the real metal).", "Magnetism: antiferromagnetic, with no net moment. Spins are parallel out to 2.36 Å, and opposed in half of the Ni2–Ni2 pairs at 2.41 Å and in 1/4 of the Ni1–Ni2 pairs at 2.80 Å. The spins form (111) layers 1.7 to 2.2 Å apart, two up and two down. The moments within atomic spheres, whose radii are about 0.4 of each atom's shortest bond and so grow with it, are Zr ±0.13; Ni1 ±1.17; Ni2 ±1.04 and ±0.59 μB. r²SCAN searched the magnetic orders from 11 collinear starts, and its best with opposed spins was then relaxed in r²SCAN0, as were parallel spins. In r²SCAN0 it lies 51 meV per Ni below them, give or take 24 on these k-meshes. In r²SCAN itself, the best order with opposed spins lies 66 meV per magnetic atom above parallel spins.", "This order strains the crystal by up to 2.6% and shifts atoms by up to 0.06 Å, which is averaged out in the structure above.", "r²SCAN had relaxed the crystal to 12.24 Å³ per atom.", "Band gap (r²SCAN0): none, so it is a metal."]}, "run_times": {"this_calculation": ["r²SCAN single point, 16 runs: from 4 s (6 atoms, 432 k-points, light settings) to 34 s (12 atoms, 216 k-points, spin-polarised, light settings) on 4 vCPUs (Intel Xeon), summing to 4.2 min.", "r²SCAN single point, 6 runs (12 atoms, spin-polarised): from 13 s (216 k-points, light settings) to 28 s (864 k-points) on 16 vCPUs, summing to 1.9 min.", "r²SCAN relaxation (6 atoms, 8×8×8 k-mesh, spin-polarised, 4 steps): 17 s on 4 vCPUs (Intel Xeon).", "r²SCAN relaxation, 2 runs (12 atoms, 256 k-points, spin-polarised, 4 steps): 18 to 55 s each on 16 vCPUs (Intel Xeon).", "r²SCAN single point, 3 runs (6 atoms, 432 k-points, spin-polarised, light settings): 39 to 84 s each on 4 vCPUs (Intel Xeon), summing to 3.3 min.", "r²SCAN0 single point, 4 runs (spin-polarised): from 82 s (6 atoms, 6×6×6 k-mesh) to 15 min (12 atoms, 108 k-points) on 16 vCPUs, summing to 33 min.", "r²SCAN0 relaxation, 2 runs (spin-polarised): 4.3 min (6 atoms, 6×6×6 k-mesh, 4 steps) and 41 min (12 atoms, 108 k-points, 7 steps) on 16 vCPUs (Intel Xeon).", "Together these used 22 vCPU-hours."]}}